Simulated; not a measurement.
{"formula": "Mn2Mo3O8", "space_group": "P6_3mc", "property": "relaxed structure and ground state", "method": {"name": "optB86b-vdW", "program": "VASP 6.6.1", "in_general": "The crystal is relaxed with density functional theory in VASP, a plane-wave PAW code, using optB86b-vdW, a nonlocal van der Waals functional, with spin. DFT starts from a learned potential's guess (PET-MAD or PET-OMat) where that lies near the starting structure, and from the starting structure too where the guess goes far. A few collinear magnetic orders are tried wherever a moment survives, and the relaxation keeps the starting symmetry unless such an order lowers it. All this is at 0 K, for perfectly ordered crystals, without zero-point energy, spin–orbit coupling or a Hubbard U. VASP gives the energies, forces and stresses, and our own optimiser moves the atoms and the cell, with the stress corrected for the finite cutoff.", "caveats": ["This functional's exchange is a GGA's, which makes a magnetic insulator's gap far too narrow, or closes it. In our test rev-vdW-DF2 gave NiCl₂ 1.0 eV, where HSE06 gave 4.2."]}, "notes": ["This functional's exchange is a GGA's, which makes a magnetic insulator's gap far too narrow, or closes it. In our test rev-vdW-DF2 gave NiCl₂ 1.0 eV, where HSE06 gave 4.2."], "values": {"volume_Å3_per_atom": 11.34, "density_g_per_cm3": 5.92, "formation_energy_eV_per_atom": -1.955, "band_gap_eV": 0.57, "least_direct_gap_eV": 0.72, "magnetic_order": "ferrimagnetic", "net_spin_moment_μB_per_formula_unit": 0.0, "largest_atomic_spin_moment_μB": 3.88}, "structure": {"cell": {"a": 5.794, "c": 10.138}, "sites": [["Mn", "2b", "1/3", "2/3", 0], ["Mn", "2b", "1/3", "2/3", 0.4341], ["Mo", "6c", 0.1457, 0.8543, 0.7009], ["O", "2a", 0, 0, 0.061], ["O", "2b", "1/3", "2/3", 0.803], ["O", "6c", 0.1644, 0.8356, 0.3189], ["O", "6c", 0.4886, 0.5114, 0.5883]], "relaxed_in": "optB86b-vdW", "starting_structure": "a measured one from the Crystallography Open Database", "before_relaxation": {"space_group": "P6_3mc", "cell": {"a": 5.8, "c": 10.242}, "sites": [["Mn", "2b", "1/3", "2/3", 0], ["Mn", "2b", "1/3", "2/3", 0.4382], ["Mo", "6c", 0.1459, 0.8541, 0.702], ["O", "2a", 0, 0, 0.0642], ["O", "2b", "1/3", "2/3", 0.8036], ["O", "6c", 0.1646, 0.8354, 0.3166], ["O", "6c", 0.4874, 0.5126, 0.5918]]}}, "measured": ["Measured at an unlisted temperature: a = 5.800 Å and c = 10.242 Å (Abe et al., Journal of Solid State Chemistry, 2009; COD 1563739). The relaxed volume is 1.2% smaller. In the measured cell, the relaxed fractional coordinates put every atom within 0.04 Å of its measured place."], "notes_on_the_results": {"notes": ["Relaxed Mn₂Mo₃O₈: space group P6_3mc, 26 atoms in the primitive cell, 11.34 Å³ per atom, 5.92 g/cm³", "Neighbours: Mn1 has 4 O at 2.00 Å [MnO₄ tetrahedron, angles 101 to 117°]. Mn2 has 6 O (3 at 2.06 and 3 at 2.21 Å) [MnO₆ octahedron, angles 75 to 96°]. Mo has 6 O at 1.97 to 2.15 Å and 2 Mo at 2.53 Å [MoO₆ octahedron, angles 78 to 101°]. O1 has 3 Mo at 2.04 Å. O2 has 1 Mn at 2.00 Å and 3 Mo at 2.15 Å. O3 has 2 Mo at 1.97 Å and 1 Mn at 2.06 Å. O4 has 2 Mn at 2.00 and 2.21 Å and 2 Mo at 2.08 Å. The shortest Mn–Mo distance is 3.30 Å and Mn–Mn 3.41 Å.", "DFT ends in this structure from the starting structure.", "Formation energy: −1.955 eV per atom, from antiferromagnetic γ-Mn (space group I4/mmm, not its usual form), bcc Mo (space group Im-3m) and O₂ molecules.", "Magnetism: ferrimagnetic, with no net moment. Spins are opposed in all of the Mn1–Mn2 pairs at 3.41 Å and in all at 4.40 Å. The moments within atomic spheres, whose radii are about 0.4 of each atom's shortest bond and so grow with it, are Mn1 3.77, Mn2 −3.88, O2 0.04 μB.", "This is the lowest state found from 11 collinear starts. On the structure relaxed from parallel spins, rougher runs with fewer k-points give the states these energies in meV per Mn, by the share of pairs that are opposed: this order (all of Mn1–Mn2 at 3.42 Å, all at 4.39 Å and none of Mn1–Mn1 at 6.08 Å), −39; all of Mn1–Mn2 at 3.42 Å, none at 4.39 Å and all of Mn1–Mn1 at 6.08 Å, −36; 2/3 of Mn1–Mn2 at 3.42 Å, none at 4.39 Å and 2/3 of Mn1–Mn1 at 6.08 Å, −32; parallel, 0. With each relaxed and with the full k-points, this state lies 41 meV per Mn below parallel spins. The list leaves out further states, from −32 up.", "Band gap (optB86b-vdW): 0.57 eV, from the top of the valence bands at M in the spin of the negative moments to the bottom of the conduction bands at M in the other. The least direct gap within one spin is 0.72 eV, at M."]}, "run_times": {"this_calculation": ["VASP, optB86b-vdW single point, 47 runs (spin-polarised): from 1.9 min (26 atoms, 48 k-points, light settings) to 5.6 h (52 atoms, 54 k-points, light settings) on 32 vCPUs, summing to 24 h.", "The learned potential PET-OMat, finite-difference Hessian to precondition DFT's relaxation, 15 runs (26 atoms): 8 to 20 s each on 4 vCPUs, summing to 2.9 min.", "VASP, optB86b-vdW relaxation, 15 runs (26 atoms, spin-polarised): from 8.2 min (48 k-points, 3 steps) to 1.8 h (75 k-points, 18 steps) on 32 vCPUs, summing to 7.3 h.", "VASP, optB86b-vdW single point with band energies (26 atoms, 75 k-points, bands at 97 k-points, spin-polarised): 29 min on 32 vCPUs (Intel Xeon).", "Together these used 1026 vCPU-hours."]}}